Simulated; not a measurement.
{"formula": "CuInTiS4", "space_group": "Imma", "property": "relaxed structure and formation energy", "method": {"name": "r²SCAN", "program": "dft", "known_error": "On compounds other than oxides and halides in our tests, it missed measured formation enthalpies by 0.06 eV per atom and volumes by 1.6% on average. Its competing phases and elements may have used one too. Put on one zero, their energies agreed within 0.13 meV per atom in nine of ten, but about one magnetic run in fifty ended in another state."}, "notes": ["A learned potential took the relaxation's first steps, and DFT finished it. No distortion of lower symmetry was looked for, except any that an order of spins or orbitals brings, so the crystal may be unstable against one.", "The hull is built from a list of measured and predicted phases of these elements, in the same method. Most of those were relaxed by a learned potential and then loosely by DFT, which in a few left the potential's cell as it was.", "In our tests the cohesive energies of 22 transition metals missed by 0.4 eV per atom on average, and a compound carries its elements' errors in proportion.", "A label such as S1 counts that element's sites, in the structure's order.", "Our list of phases has no other structure of this formula, so none was compared.", "r²SCAN puts Cu's and Ag's filled d levels too high, so such a compound's gap is typically 0.6 to 1.1 eV too narrow, and can close."], "caution": "Some of these results are doubtful; see the notes after them.", "structure": {"cell": {"a": 7.103, "b": 7.314, "c": 10.467}, "sites": [["Cu", "4e", 0, 0.25, 0.6247], ["In", "4a", 0, 0, 0], ["Ti", "4c", 0.25, 0.25, 0.25], ["S", "8h", 0, 0.0166, 0.2562], ["S", "8i", 0.2483, 0.25, 0.4859]], "relaxed_in": "r²SCAN", "before_relaxation": {"source": "a calculated one from the Alexandria database", "space_group": "Imma", "cell": {"a": 7.114, "b": 7.374, "c": 10.558}, "sites": [["Cu", "4e", 0, 0.25, 0.6257], ["In", "4a", 0, 0, 0], ["Ti", "4c", 0.25, 0.25, 0.25], ["S", "8h", 0, 0.0178, 0.2569], ["S", "8i", 0.2474, 0.25, 0.4849]]}}, "values": {"formation_energy_eV_per_atom": -0.983, "energy_above_hull_meV_per_atom": 25, "cohesive_energy_eV_per_atom": 4.24, "band_gap_eV": 0.0, "states_at_fermi_level_per_eV_per_atom": 0.013, "unenhanced_sommerfeld_coefficient_mJ_per_K2_per_mol_of_atoms": 0.03, "density_g_per_cm3": 4.33, "volume_Å3_per_atom": 19.42, "magnetic_order": "none", "dimensions_of_bonding": 3, "is_polar": false, "nearest_neighbours_Å": {"Cu–S": 2.29, "Ti–S": 2.46, "In–S": 2.56}, "neighbours": {"Cu": "4 S (2 at 2.29 and 2 at 2.31 Å) [CuS₄ tetrahedron, angles 101 to 115°]", "In": "6 S (4 at 2.56 and 2 at 2.68 Å) [InS₆ octahedron, angles 85 to 95°]", "Ti": "6 S (4 at 2.46 and 2 at 2.47 Å) [TiS₆ octahedron]", "S1": "1 Cu at 2.31 Å, 2 Ti at 2.46 Å and 1 In at 2.68 Å", "S2": "1 Cu at 2.29 Å, 1 Ti at 2.47 Å and 2 In at 2.56 Å"}, "shortest_distances_of_other_pairs_Å": {"Ti–Ti": 3.55, "In–Ti": 3.65, "In–In": 3.66}, "lowest_mixture_of_other_formulas": [{"formula": "CuInS2", "space_group": "I-42d", "share_of_atoms": 0.571, "formation_energy_eV_per_atom": -0.64, "structure_is_from": "the Materials Project"}, {"formula": "TiS2", "space_group": "P-3m1", "share_of_atoms": 0.429, "formation_energy_eV_per_atom": -1.498, "structure_is_from": "the Materials Project"}], "energy_above_that_mixture_meV_per_atom": 25}, "notes_on_the_results": {"notes": ["The states at the Fermi level are averaged over about 0.1 eV. The mesh of k-points doesn't resolve so few, so they and the Sommerfeld coefficient are only rough.", "Through its 4 S, Cu shares corners with 6 In and 6 Ti. Through its 6 S, In shares edges with 2 In and 4 Ti, and corners with 6 Cu. Through its 6 S, Ti shares edges with 4 In and 2 Ti, and corners with 6 Cu.", "The formation energy is relative to fcc Cu, tetragonal In, ω-Ti (lower in r²SCAN than its usual form) and orthorhombic S₈.", "No lower state came from starting with parallel spins.", "Any gap is under 0.05 eV, as the valence and conduction bands touch or nearly do."]}, "run_times": {"relaxation_and_ground_state": ["The learned potential PET-MAD, first guess at the structure, which DFT may not use (14 atoms): 10 s on 4 vCPUs (Intel Xeon).", "r²SCAN single point, 4 runs (14 atoms): from 14 s (5×5×5 k-mesh, light settings) to 22 s (5×5×5 k-mesh, spin-polarised, light settings) on 4 vCPUs (AMD EPYC), summing to 73 s.", "r²SCAN single point (14 atoms, 7×7×7 k-mesh): 15 s on 16 vCPUs (AMD EPYC).", "r²SCAN relaxation (14 atoms, 144 k-points, 5 steps): 12 s on 16 vCPUs (AMD EPYC).", "r²SCAN single point with band energies, 2 runs (14 atoms, 192 k-points): 24 s (bands at 176 k-points) and 27 s (bands at 463 k-points) on 16 vCPUs (AMD EPYC).", "r²SCAN single point with band energies (14 atoms, 192 k-points, bands at 12 k-points): 18 s on 4 vCPUs (AMD EPYC).", "Together these used 28 vCPU-minutes."]}}